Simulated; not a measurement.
{"step": "Si2Cl6* → SiCl2SiCl3* + Cl*", "covered_by": "CH2CHCH2*, 3 in the cell, or 2.6 a nm²", "face": "CoSi(100)", "about": "Part of a network of reactions for the thermal atomic layer deposition of CoSi on itself. The slab was cut from the crystal at rev-vdW-DF2's lattice (a = 4.419 Å), and is 7.5 Å thick, with its lowest 50% of atoms held and Co and Si outermost. In rev-vdW-DF2 it had the lowest surface energy, by only 1 to 3%, of 29 endings of 6 low-index faces that aren't polar, each in its smallest cell, at chemical potentials midway between those of the film's equilibria with its two neighbouring solids. In rev-vdW-DF2's tests of this slab with Cl, CO and an adatom, a finer k-mesh than the energies' moved an energy of adsorption by up to 0.008 eV (0.5%), a wider cell (where the site was the same) by 0.005 eV (0.3%), and more held layers by 0.01 eV (0.7%), where the percentages are of those energies' mean size. The clean slab has no moment in rev-vdW-DF2, but r²SCAN+rVV10 has a magnetic state that is 20 meV an atom lower, which isn't used.", "method": "Plane-wave PAW DFT in our DFT code. rev-vdW-DF2 made the structures and vibrations, from starts that learned potentials proposed, and r²SCAN+rVV10, optB88-vdW and RPBE are single points on those structures. optB88-vdW is close kin to rev-vdW-DF2, so their agreement shows little. RPBE has no dispersion, so it binds large fragments too weakly, to the slab and to each other. A star marks what is adsorbed. Energies are electronic, with no zero-point energy unless they say so. PET-MAD ran with D3 dispersion. The slab is Co48Si48, with its lowest 48 atoms held, in a cell of 1.17 nm² by 27.5 Å, with a dipole correction. Its k-mesh is 2×2 shifted for structures and 3×3 for energies, which are extrapolated from a Gaussian smearing of 0.2 eV. Each energy had a search for lower electronic states. rev-vdW-DF2's also tested for a magnet, and the other methods have spin only where it found one. In a bond or a structure the slab's atoms are marked (s) and the layer's (l), and z is from the slab's highest atom under the layer alone. Atoms count as bonded within 1.22 times the sum of their covalent radii plus 0.1 Å, and hollows of different stacking aren't told apart. Wavenumbers are with the slab held still, so by the reduced mass the stretch of a bond to one of its atoms is too low, by up to about half where that atom is much the lighter. The layer is held still too, so the stretch of a heavy atom's bond to one of its light atoms can be several times too low. The layer's copies are spectators, and whatever the equation names is added to them. Every structure has that same count, which stay whole on the slab but are arranged anew, and its energy is taken against the layer alone, as its own search arranged it, which needn't be the lowest way. What is added can squeeze the spectators into the rest of a small cell, which can cost more than on a wide face at this coverage. Only a metal atom that is added, bare or in a complex, may bond to spectators, and not if one of its ligands is their like. Any other bond to one counts as another species, and so as another step. Whether such a layer would form, or last at a process's temperature, isn't tested here. Each reactant and product is at its lowest found, in a cell of its own with the whole layer. But Si2Cl6* was sought by landing the free molecule, so a lower form may lie behind a barrier. A path may pass through such a form, and the values still count from the given one.", "the_layer_alone_in_rev-vdW-DF2": {"copies_by_their_bonds": {"C to 1 Co (×2); C to 1 Si": 3}}, "search": "The learned potential PET-MAD began 18 scans and 40 guesses with the bonds half made, tried tops in 64 further arrangements of the spectators, and refined the lowest. DFT tried 3 of its lowest paths, and a lower one may exist. Moves between sites, of the spectators too, are taken to be faster than the step.", "known_errors": ["Against 15 barriers of small molecules on Ru, Rh, Ir and NiAl, derived from measurements (three are those of functionals that match molecular beams, one of them RPBE), the mean absolute error was 0.41 eV (46% of the mean size) in rev-vdW-DF2, 0.50 (55%) in r²SCAN+rVV10, 0.35 (39%) in optB88-vdW and 0.16 (18%) in RPBE. On average rev-vdW-DF2 put the 7 from the gas 0.56 eV (77%) too low, the 5 splittings on the surface 0.29 eV (31%) too low and the 3 recombinations 0.28 eV (22%) too high. In rev-vdW-DF2, 29 differences between them of over 0.2 eV (0.87 on average) were 58% off, and 86% had the right sign. So rev-vdW-DF2 missed our pass mark (0.2 eV and 25%, with differences under 50% off and 85% right in sign). RPBE met it. Trends between faces are barely tested. No measured case had a halogen, a precursor or a large ligand, or was on Mo or a silicide.", "That check is of clean faces. Among spectators only two values were checked, water's binding among O on Ru and CO's barrier to burning among O on Rh (with 0.44 of a layer, against the measured 0.5), and the mean absolute error was 0.18 eV (20% of the mean size) in rev-vdW-DF2, 0.33 (37%) in r²SCAN+rVV10, 0.18 (21%) in optB88-vdW and 0.27 (30%) in RPBE. These are too few for a pass.", "A lower arrangement may exist. A fragment that is no step's reactant has seldom had such a start.", "Of 161 random states and tops on covered faces, a search twice as long from another seed found one lower by over 0.1 eV for 29 (18%), by 1.12 eV at most, and only a higher one for 25. It found one for 1 of the 2 that had none.", "In 14 random cases with no spin in the narrower cells, VASP's r²SCAN+rVV10 gave the saddles' heights over their two ends within 0.008 eV of this program's on average (1.0% of their mean size), and 0.04 eV at worst."], "outcome": "The top is a saddle that was converged on DFT's forces, with a negative curvature along its mode. DFT relaxations from its two sides gave the structures before and after it. Those could stop at 0.05 eV/Å, so either may be a shelf and no true minimum.", "top_above_the_reactants_eV": {"covered": {"rev-vdW-DF2": 0.26, "r²SCAN+rVV10": 0.33, "optB88-vdW": 0.2, "RPBE": 0.15, "range": "0.18 eV, 77% of their mean size (0.13 eV without RPBE)"}, "clean": {"rev-vdW-DF2": 0.16, "r²SCAN+rVV10": 0.21, "optB88-vdW": 0.11, "RPBE": 0.09}}, "top_above_the_free_molecule_eV": {"covered": {"rev-vdW-DF2": -1.26, "r²SCAN+rVV10": -1.28, "optB88-vdW": -1.42, "RPBE": 1.0, "range": "2.42 eV, 195% of their mean size (0.16 eV without RPBE)", "signs": "differ, but only by RPBE's"}, "clean": {"rev-vdW-DF2": -1.58, "r²SCAN+rVV10": -1.65, "optB88-vdW": -1.67, "RPBE": 0.23}}, "rise_of_the_top_from_the_clean_face_eV": {"rev-vdW-DF2": 0.32, "r²SCAN+rVV10": 0.37, "optB88-vdW": 0.24, "RPBE": 0.77, "range": "0.53 eV, 125% of their mean size (0.13 eV without RPBE)", "signs": "agree"}, "entrance": "PET-MAD pressed the molecule through the layer onto the slab and lifted it off in several ways, and DFT relaxed only the highest point of the lowest one or two, with the height of its centre held and springs that keep its bonds from stretching far, which can raise it. A point whose layer then moved by over 0.8 Å is passed over, so the easiest way in may be lower. It lay 4.3 Å from the slab, and at -0.42 eV against the free molecule in rev-vdW-DF2. So no clear barrier over the gas was seen, but the potential may hide one further in.", "rates": {"about": "By transition-state theory, at kT/h over the highest in free energy of the top and the two sides, with no tunnelling, diffusion or count of equivalent paths. Where two fragments meet, a constant is per site, and is to be multiplied by both coverages. The adsorbate's atoms vibrate harmonically on a rigid slab, with imaginary modes and those under 50 cm⁻¹ raised to that, which understates the entropy of what is loosely bound. They leave out the layer's own vibrations and the entropy of its arrangements. The products apart have no energy here, so no rise to them is counted.", "°C": [200, 300, 400], "forward": {"rev-vdW-DF2_zero_point_change_to_the_top_eV": -0.01, "rev-vdW-DF2_prefactor_over_the_top_at_300_°C_per_s": "5.7e+12", "log10_rate_constant_per_s": {"rev-vdW-DF2": [10.1, 10.6, 10.9], "r²SCAN+rVV10": [9.4, 10.0, 10.4], "optB88-vdW": [10.8, 11.1, 11.4], "RPBE": [11.3, 11.5, 11.7], "range": [1.9, 1.5, 1.3], "range_without_RPBE": [1.4, 1.1, 1.0]}}, "from_the_gas": {"about": "Of an ideal gas that is trapped at every collision, and then either leaves or takes this step, on 15 sites a nm². It assumes a free way to where the path begins, which may be a ready hole in the layer, so the real chance may be orders of magnitude lower.", "collisions_per_site_and_s_at_10_Pa": [4900.0, 4500.0, 4100.0], "log10_chance_per_collision_if_the_way_in_is_free": {"rev-vdW-DF2": [0.0, 0.0, 0.0], "r²SCAN+rVV10": [0.0, 0.0, 0.0], "optB88-vdW": [0.0, 0.0, 0.0], "RPBE": [-16.6, -14.6, -13.1], "range": [16.6, 14.6, 13.1], "range_without_RPBE": [0.0, 0.0, 0.0]}}}, "in_rev-vdW-DF2": {"apart": {"Si2Cl6*": "Cl to 1 Co (×2); Si to 1 Co"}, "along_the_path": {"before": {"eV_against_the_top_on_the_structures_mesh": -0.25, "parting_Cl1–Si2_Å": 2.33, "bonded": "Cl to 1 Co (×2); Si to 1 Co"}, "top": {"eV_against_the_top_on_the_structures_mesh": 0.0, "parting_Cl1–Si2_Å": 2.8, "bonded": "Cl to 1 Co; Si to 1 Co"}, "after": {"eV_against_the_top_on_the_structures_mesh": -0.18, "parting_Cl1–Si2_Å": 3.62, "bonded": "Cl to 1 Co; Si to 1 Co"}}, "at_the_top": {"bonds_to_the_slab_Å": {"Cl1–Co(s)": [2.23], "Si2–Co(s)": [2.3]}, "own_bonds_Å": {"Si2–Cl3": 2.19, "Si2–Cl4": 2.13, "Si2–Si5": 2.4, "Si5–Cl6": 2.06, "Si5–Cl7": 2.1, "Si5–Cl8": 2.06}, "bader_charge_e": -0.79, "bader_charges_e": {"Cl1": -0.55, "Si2": 1.37, "Cl3": -0.69, "Cl4": -0.72, "Si5": 1.97, "Cl6": -0.71, "Cl7": -0.74, "Cl8": -0.72}, "work_function_eV": {"the_layer_alone": 4.16, "with_it": 5.39}, "wavenumbers_cm-1": "59i 30 35 51 60 77 100 103 112 127 138 150 167 175 187 200 240 261 352 368 449 496 540 545", "to_the_nearest_spectators_Å": ["Cl3–H(l) 2.17", "Cl1–H(l) 2.51", "Cl1–H(l) 2.60"], "structure_Å": "Cl1 0.00 0.00 1.92; Si2 2.12 1.80 2.21; Cl3 3.89 2.96 2.75; Cl4 0.66 2.91 3.28; Si5 2.89 0.32 3.93; Cl6 3.18 1.39 5.67; Cl7 4.75 -0.42 3.33; Cl8 1.80 -1.33 4.55; Co(s) -0.45 -0.60 -0.18; Co(s) 2.58 2.36 0.03; H(l) 5.04 4.73 2.22; H(l) 0.54 -2.38 2.50; H(l) -2.51 -0.01 2.58"}}, "notes": ["In RPBE the reactant lies above the free molecule at this structure, so barriers and rates from that state mean little there."], "doubts": ["Some of these results are doubtful; see the notes after them."], "notes_on_the_results": {"doubts": ["On PET-MAD 6 of 56 starts of Si2Cl6* broke up, so it may split where it reaches the slab, as most of those starts put it in a ready hole in the layer. Its state is only the lowest that stayed whole.", "In rev-vdW-DF2 2 of 5 starts of Si2Cl6* on the clean face didn't stay as they were. The lowest of those became SiCl2SiCl3* + Cl*, 0.03 eV above the given state, which may be short-lived."]}, "run_times": ["a search for a fragment's layers with the learned potential PET-MAD (176 atoms): 5,891 s on 16 vCPUs (AMD EPYC).", "anneals by molecular dynamics, and relaxations with a learned potential, and not DFT (120 atoms): 142 s on one shared H100.", "relaxations with a learned potential, and not DFT (120 atoms): 2 s on one shared H100.", "rev-vdW-DF2 relaxation of a slab in our DFT code, 5 runs (120 atoms): 118 to 358 s each on 16 vCPUs (AMD EPYC, Intel Xeon).", "rev-vdW-DF2 single point on a slab in our DFT code, with a search for lower electronic states, 3 runs (120 to 128 atoms): 49 to 838 s each on 16 vCPUs (AMD EPYC, Intel Xeon).", "a search for a fragment's poses with the learned potential PET-MAD (104 atoms): 1,308 s on 16 vCPUs (AMD EPYC).", "a search for a step's saddles with the learned potential PET-MAD, 2 runs (104 to 128 atoms): 881 to 2,366 s each on 16 vCPUs (AMD EPYC, Intel Xeon).", "a search for a fragment's poses among spectators with the learned potential PET-MAD (128 atoms): 1,880 s on 16 vCPUs (Intel Xeon).", "rev-vdW-DF2 search for a saddle and its ends in our DFT code, with the learned potential PET-MAD choosing the steps (128 atoms): 1,522 s on 16 vCPUs (Intel Xeon).", "r²SCAN+rVV10 single point on a slab in our DFT code, with a search for lower electronic states, 2 runs (120 to 128 atoms): 270 to 681 s each on 16 vCPUs (AMD EPYC, Intel Xeon).", "optB88-vdW single point on a slab in our DFT code, with a search for lower electronic states, 2 runs (120 to 128 atoms): 67 to 77 s each on 16 vCPUs (AMD EPYC).", "RPBE single point on a slab in our DFT code, with a search for lower electronic states, 2 runs (120 to 128 atoms): 74 to 85 s each on 16 vCPUs (AMD EPYC, Intel Xeon).", "rev-vdW-DF2 force constants of an adsorbate by finite differences in our DFT code, 2 runs (128 atoms): 769 to 876 s each on 16 vCPUs (AMD EPYC, Intel Xeon)."]}